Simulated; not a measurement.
{"formula": "ZnAu2F8", "space_group": "P2_1/c", "property": "point defect", "of": {"defect": "Fe on Zn's site"}, "method": {"name": "HSE06 supercell at one k-point, with the atoms held where r²SCAN left them after a search in PBEsol, and corrected for its size", "program": "VASP 6.6.1, with our DFT code for the band gap and the permittivities, and pydefect 0.10.1 for the correction", "known_error": "Twelve levels of V to Ni in five semiconductors, none an oxide or halide, lay 0.2 eV too near the valence band on average and up to 0.75."}, "notes": ["Charges from +2 to −2 were calculated, in a supercell of 88 atoms whose images lie 11.0 Å apart. There, at one mean-value k-point, away from Γ, VASP relaxed 25 defect structures with PBEsol, and then, with r²SCAN, the best at each charge that the defect held. A relaxation stops, often at its first step in the second functional, once it is predicted to gain under 4 meV more in the first or 8 meV in the second, and that gain is counted. One that runs out of steps may have up to 50 meV left. The size correction (after Kumagai and Oba) uses a static permittivity of 4.1 to 6.7 by axis.", "An electron that might trap itself beside it wasn't sought.", "The remaining notes are on the crystal's structure and ground state.", "In our tests on compounds of Rh, Ir, Pd, Pt or Au with oxygen or a halogen, the gap in r²SCAN was typically 30 to 50% narrower than HSE06's, which may itself be too wide."], "caution": "Some of these results are doubtful; see the notes after them.", "values": {"stable_charges": null, "transition_levels": null}, "structure": {"cell": {"a": 5.517, "b": 5.509, "c": 10.777, "beta": 109.73}, "sites": [["Zn", "2a", 0, 0, 0], ["Au", "4e", 0.3673, 0.2057, 0.3367], ["F", "4e", 0.0674, 0.1004, 0.1914], ["F", "4e", 0.1657, 0.2052, 0.4561], ["F", "4e", 0.329, 0.6902, 0.5199], ["F", "4e", 0.4357, 0.7006, 0.2783]], "relaxed_in": "r²SCAN", "starting_structure": "a measured one from the Crystallography Open Database"}, "ground_state": {"method": "r²SCAN", "program": "our DFT code", "energy_above_hull_meV_per_atom": 0, "magnetic_order": "none"}, "notes_on_the_results": {"notes": ["VASP then ran HSE06 on three of the defect's structures and on the perfect cell, with the atoms held. Those are the states that were stable in r²SCAN or might become so, with any other spin that lay lowest in PBEsol but that neither of the two could hold, and the hybrid hasn't tested any other charge. The valence-band top is the perfect cell's highest level, moved by r²SCAN's step from its k-point to the true top, and the gap of 3.9 eV is HSE06's by our DFT code. These values leave out spin–orbit coupling, which narrows the ground state's gap by 0.09 eV.", "Its levels in HSE06 aren't settled, since not every run finished soundly.", "Counting from the valence-band top, the study from r²SCAN's energies, in the same gap, has (+1/0) at 2.26 eV.", "These further numbers aren't settled. By HSE06's own states, at +1 and 0, (+1/0) lies 1.34 eV below the conduction-band bottom.", "The remaining notes are on the crystal's structure and ground state.", "Learned potentials relaxed some other structures of this formula and put them higher, and DFT didn't calculate them, so one may still be lower."]}, "run_times": {"this_property": ["Our DFT code, r²SCAN single point (22 atoms, 36 k-points): 16 s on 4 vCPUs (AMD EPYC).", "Our DFT code, HSE06 single point with band energies (22 atoms, 32 k-points, bands at 1 k-point): 2.0 min on 16 vCPUs (AMD EPYC).", "Our DFT code, r²SCAN single point with band energies (22 atoms, 72 k-points, bands at 4 k-points): 27 s on 4 vCPUs (AMD EPYC).", "Our DFT code, r²SCAN DFPT Γ-point phonons, permittivity and Born charges with their ground state (22 atoms, 48 k-points, further k-points of its own for the field's response): 1.8 min on 16 vCPUs (AMD EPYC).", "pydefect, finite-size charge corrections, 27 runs: 2 to 3 s each on 4 vCPUs, summing to 66 s.", "Its runs, timed or not, include those on the perfect crystal, and the semilocal search for the defect's structures."]}}